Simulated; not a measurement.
{"formula": "TaPd6Cu5", "space_group": "Cmmm", "property": "relaxed structure and formation energy", "method": {"name": "r²SCAN", "program": "dft", "known_error": "On alloys and other crystals with few anions or none in our tests, it missed measured formation enthalpies by 0.05 eV per atom and volumes by 1.5% on average. Its competing phases and elements may have used any of our builds. Put on one zero, their energies agreed within 0.13 meV per atom in nine of ten, but about one magnetic run in fifty ended in another state."}, "notes": ["A learned potential took the relaxation's first steps, and DFT finished it. No distortion of lower symmetry was looked for, except any that an order of spins or orbitals brings, so the crystal may be unstable against one.", "The values with spin–orbit coupling rest on a further run, with no atom moved. All the others leave it out.", "The hull is built from a list of measured and predicted phases of these elements, in the same method. Most of those were relaxed by a learned potential and then loosely by DFT, which in a few left the potential's cell as it was.", "In our tests the cohesive energies of 22 transition metals missed by 0.4 eV per atom on average, and a compound carries its elements' errors in proportion.", "The states at the Fermi level are averaged over about 0.1 eV.", "A label such as Pd1 counts that element's sites, in the structure's order.", "The formation energy is relative to bcc Ta, fcc Pd (ferromagnetic in r²SCAN, unlike the real metal; the moments lower that metal by about 10 meV per Pd atom) and fcc Cu.", "Our list of phases has no other structure of this formula, so none was compared."], "values": {"formation_energy_eV_per_atom": -0.241, "energy_above_hull_meV_per_atom": 4, "cohesive_energy_eV_per_atom": 4.58, "band_gap_eV": 0.0, "states_at_fermi_level_per_eV_per_atom": 0.29, "unenhanced_sommerfeld_coefficient_mJ_per_K2_per_mol_of_atoms": 0.68, "density_g_per_cm3": 11.47, "volume_Å3_per_atom": 13.72, "magnetic_order": "none", "formation_energy_with_spin_orbit_eV_per_atom": -0.24, "band_gap_with_spin_orbit_eV": 0.0, "states_at_fermi_level_with_spin_orbit_per_eV_per_atom": 0.29, "dimensions_of_bonding": 3, "is_polar": false, "nearest_neighbours_Å": {"Pd–Cu": 2.62, "Ta–Pd": 2.65}, "neighbours": {"Ta": "8 Pd at 2.65 Å and 4 Cu at 2.82 Å [cuboctahedron]", "Pd1": "6 Cu (2 at 2.62, 2 at 2.65 and 2 at 2.66 Å), 2 Ta at 2.65 Å and 4 Pd at 2.80 Å [cuboctahedron]", "Pd2": "7 Cu at 2.63 to 2.66 Å, 1 Ta at 2.65 Å and 4 Pd at 2.80 Å [cuboctahedron]", "Cu1": "8 Pd (4 at 2.63 and 4 at 2.65 Å) and 4 Cu at 2.78 Å [cuboctahedron]", "Cu2": "8 Pd (2 at 2.63 and 6 at 2.66 Å), 2 Cu at 2.76 Å and 2 Ta at 2.82 Å [cuboctahedron]", "Cu3": "8 Pd (2 at 2.62, 4 at 2.64 and 2 at 2.65 Å) and 4 Cu (2 at 2.78 and 2 at 2.83 Å) [cuboctahedron]"}, "shortest_distances_of_other_pairs_Å": {"Ta–Ta": 3.97}, "lowest_mixture_of_other_formulas": [{"formula": "TaPd5Cu2", "space_group": "I4/mmm", "share_of_atoms": 0.667, "formation_energy_eV_per_atom": -0.316, "structure_is_by_analogy": true}, {"formula": "PdCu3", "space_group": "P4/mmm", "share_of_atoms": 0.333, "formation_energy_eV_per_atom": -0.102, "structure_is_from": "the Materials Project"}], "energy_above_that_mixture_meV_per_atom": 4}, "structure": {"cell": {"a": 3.971, "b": 11.839, "c": 7.003}, "sites": [["Ta", "2a", 0, 0, 0], ["Pd", "4l", 0, 0.5, 0.25], ["Pd", "8n", 0, 0.1666, 0.2518], ["Cu", "2d", 0, 0, 0.5], ["Cu", "4i", 0, 0.3312, 0], ["Cu", "4j", 0, 0.3352, 0.5]], "relaxed_in": "r²SCAN", "before_relaxation": {"source": "a calculated one from the Alexandria database", "space_group": "Cmmm", "cell": {"a": 4.01, "b": 11.933, "c": 7.126}, "sites": [["Ta", "2a", 0, 0, 0], ["Pd", "4l", 0, 0.5, 0.2488], ["Pd", "8n", 0, 0.1665, 0.2512], ["Cu", "2d", 0, 0, 0.5], ["Cu", "4i", 0, 0.3315, 0], ["Cu", "4j", 0, 0.3352, 0.5]]}}, "notes_on_the_results": {"notes": ["The relaxed crystal is itself among the listed phases, one from Alexandria.", "No lower state came from starting with parallel spins."]}, "run_times": {"relaxation_and_ground_state": ["The learned potential PET-MAD, first guess at the structure, which DFT may not use (12 atoms): 13 s on 4 vCPUs (AMD EPYC).", "r²SCAN single point, 5 runs (12 atoms): from 8 s (225 k-points, light settings) to 17 s (540 k-points) on 4 vCPUs, summing to 67 s.", "r²SCAN relaxation (12 atoms, 240 k-points, 6 steps): 71 s on 4 vCPUs (Intel Xeon Platinum 8124M).", "r²SCAN single point with band energies (12 atoms, 300 k-points, bands at 244 k-points): 48 s on 4 vCPUs (Intel Xeon 6975P-C).", "r²SCAN single point with density of states (12 atoms, 108 k-points, 864-point k-mesh for the density of states): 18 s on 4 vCPUs (AMD EPYC).", "r²SCAN+SOC single point with density of states (12 atoms, 108 k-points, 864-point k-mesh for the density of states): 82 s on 4 vCPUs (AMD EPYC).", "Together these used 20 vCPU-minutes."]}}